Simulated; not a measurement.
{"title": "The residual resistivity of amorphous Ru36Si54N10", "composition, at.%": {"Ru": 35.7, "Si": 54.3, "N": 10.0}, "series": ["The residual resistivity of amorphous Ru–Si–N with Ru:Si about 2:3", "The residual resistivity of amorphous Ru–Si–N with about 10 at.% N"], "method": "The Kubo–Greenwood formula, summed by our own script on the levels and velocities of plane-wave PAW DFT in VASP 6.6.1, in r²SCAN, PBEsol and LDA, all on structures that PBEsol relaxed at 520 eV on 2×2×2 k-points. Each method has one self-consistent run on each cell, on 8 other inequivalent k-points, at 400 eV, with a Gaussian smearing of 0.1 eV and the PBE PAW datasets N, Si and Ru. The runs have no spin, and no moments were tried. A periodic cell conducts perfectly by itself, so each one's conductivity, as a mean over directions, was summed with an added scattering rate η of 0.1 to 0.5 eV (a Lorentzian's half width), and fitted to 1/(ρ + aη) + cη. The result is the cells' mean ρ, and the extrapolation is our own. The atoms are at rest, so it leaves out phonons, as well as grain boundaries, surfaces, spin–orbit coupling and localisation beyond the cell.", "structures found by": "Three glasses of 140 atoms in a cube were quenched on the learned potential PET-MAD-XS, which has no spin, with every mass set to 40 u. Each random packing was held at 4200 K for 4 ps, cooled to 1260 K at a fixed volume, in 20 ps, and then further at zero pressure. The learned potential PET-MAD relaxed its atoms, and PBEsol then relaxed those and its volume. That is a far faster quench than any real one, and a deposited film may be less dense, differently ordered, partly crystalline or of several phases.", "our tests": "We haven't tested the size of the glass's cell, or the speed of its quench.", "lab check": "This method missed its lab check on glasses. r²SCAN (or PBEsol, for one with moments) was off by a factor of 1.5 on average, where our limit for passing is 1.35, against the measured resistivities of 14 amorphous alloys of transition metals with Si, Al or N. It was too low for 12 of them, and sevenfold too low for the richest in Si. It also put two of Ti with Si in the wrong order, among three pairs that differ only in composition. All were of two elements, only one had N, and none had Cu, Ru, Rh, Ir, B, C, O or two transition metals.", "doubts": ["In our lab check, glasses with 65% of Si or more came out too low, by up to sevenfold.", "Some of these results are doubtful; see the notes after them."], "results": {"r²SCAN": {"the residual resistivity, in µΩ·cm": 762, "the same from each cell alone, µΩ·cm": [819, 795, 673], "the same from η of 0.2 to 0.6 eV, µΩ·cm": 710, "states at the Fermi level, per eV and atom": 0.24}, "PBEsol": {"the residual resistivity, in µΩ·cm": 673, "the same from each cell alone, µΩ·cm": [734, 682, 604], "the same from η of 0.2 to 0.6 eV, µΩ·cm": 628, "states at the Fermi level, per eV and atom": 0.27}, "LDA": {"the residual resistivity, in µΩ·cm": 663, "the same from each cell alone, µΩ·cm": [722, 673, 595], "the same from η of 0.2 to 0.6 eV, µΩ·cm": 619, "states at the Fermi level, per eV and atom": 0.27}}, "the methods' range, as % of their mean": 14, "each element's rough share of the states at the Fermi level within the atoms' spheres, in r²SCAN, %": {"Ru": 86, "Si": 12, "N": 2}, "the relaxed cells, in PBEsol": {"density, g/cm³": 6.59, "shortest and typical distance from an atom of the first element to the nearest of the second, Å": {"N–N": [2.41, 2.64], "N–Ru": [2.06, 2.9], "N–Si": [1.69, 1.77], "Ru–Ru": [2.6, 2.82], "Ru–Si": [2.23, 2.34], "Si–Si": [2.32, 2.53]}}, "the first cell": {"vectors, Å": [[12.322, 0.0, 0.0], [0.0, 12.322, 0.0], [0.0, 0.0, 12.322]], "atoms, Å": [["N", 11.7, 11.89, 7.1], ["N", 4.32, 4.64, 9.62], ["N", 3.73, 4.9, 6.98], ["N", 3.62, 1.98, 9.59], ["N", 3.64, 3.87, 11.81], ["N", 0.68, 10.57, 9.41], ["N", 3.36, 2.04, 6.66], ["N", 4.41, 11.96, 10.72], ["N", 1.33, 3.6, 7.3], ["N", 11.39, 2.22, 7.87], ["N", 9.49, 1.18, 6.47], ["N", 1.44, 0.91, 8.4], ["N", 7.48, 2.45, 5.14], ["N", 1.86, 10.98, 6.84], ["Si", 10.46, 7.48, 1.72], ["Si", 3.87, 6.32, 10.24], ["Si", 11.51, 5.75, 10.33], ["Si", 12.18, 4.85, 2.79], ["Si", 12.29, 9.76, 12.2], ["Si", 5.91, 0.97, 0.72], ["Si", 11.21, 10.52, 6.09], ["Si", 8.68, 3.99, 7.66], ["Si", 5.84, 10.34, 7.94], ["Si", 11.53, 10.77, 2.02], ["Si", 8.92, 11.44, 1.89], ["Si", 7.18, 1.89, 3.47], ["Si", 7.66, 8.53, 7.73], ["Si", 2.5, 9.34, 6.58], ["Si", 10.65, 11.75, 12.06], ["Si", 6.39, 9.16, 5.6], ["Si", 9.91, 6.16, 8.25], ["Si", 4.32, 2.99, 3.81], ["Si", 5.1, 4.69, 8.03], ["Si", 10.91, 2.79, 1.34], ["Si", 6.92, 2.62, 9.02], ["Si", 6.99, 9.88, 1.0], ["Si", 7.28, 4.67, 3.1], ["Si", 8.85, 5.48, 1.15], ["Si", 3.51, 5.94, 3.51], ["Si", 5.6, 5.54, 1.42], ["Si", 9.28, 7.1, 11.77], ["Si", 0.75, 5.12, 8.26], ["Si", 5.42, 7.58, 7.5], ["Si", 5.67, 9.58, 3.19], ["Si", 0.01, 8.36, 5.66], ["Si", 8.11, 2.83, 1.19], ["Si", 12.24, 8.94, 9.19], ["Si", 2.06, 5.08, 12.07], ["Si", 2.8, 3.64, 6.27], ["Si", 5.66, 10.73, 11.3], ["Si", 6.18, 5.55, 5.55], ["Si", 12.07, 1.69, 11.31], ["Si", 10.53, 0.66, 7.82], ["Si", 3.05, 9.69, 2.91], ["Si", 0.1, 0.11, 3.8], ["Si", 3.37, 6.54, 6.54], ["Si", 0.81, 11.67, 8.05], ["Si", 7.1, 8.4, 11.13], ["Si", 7.73, 1.1, 6.33], ["Si", 1.17, 5.95, 5.04], ["Si", 10.53, 3.69, 11.25], ["Si", 3.13, 11.54, 11.98], ["Si", 2.98, 3.46, 10.18], ["Si", 5.09, 1.24, 10.15], ["Si", 0.31, 3.75, 5.73], ["Si", 10.22, 1.13, 4.82], ["Si", 9.21, 2.28, 9.78], ["Si", 4.93, 1.53, 6.01], ["Si", 2.86, 8.14, 8.93], ["Si", 8.1, 11.52, 4.44], ["Si", 10.14, 8.74, 4.17], ["Si", 7.51, 0.34, 9.9], ["Si", 4.46, 12.13, 3.98], ["Si", 9.09, 7.03, 5.98], ["Si", 5.37, 4.32, 11.32], ["Si", 2.14, 11.43, 5.08], ["Si", 1.67, 1.75, 2.66], ["Si", 10.39, 5.11, 4.7], ["Si", 3.42, 3.12, 1.12], ["Si", 3.73, 10.81, 9.43], ["Si", 1.36, 7.53, 12.26], ["Si", 9.51, 10.27, 8.19], ["Si", 1.87, 1.1, 0.32], ["Si", 0.66, 2.45, 8.54], ["Si", 9.76, 9.72, 10.66], ["Si", 7.02, 6.26, 9.97], ["Si", 1.03, 8.43, 2.3], ["Si", 6.7, 7.35, 3.42], ["Si", 3.16, 1.07, 8.15], ["Si", 4.08, 8.65, 12.17], ["Ru", 1.38, 7.43, 7.3], ["Ru", 6.16, 11.67, 5.65], ["Ru", 0.98, 3.44, 1.15], ["Ru", 6.15, 0.57, 8.03], ["Ru", 11.16, 5.38, 0.47], ["Ru", 8.9, 7.73, 9.58], ["Ru", 2.24, 7.94, 4.44], ["Ru", 8.16, 4.4, 5.17], ["Ru", 7.6, 7.55, 1.07], ["Ru", 4.62, 7.59, 2.06], ["Ru", 3.85, 0.79, 1.8], ["Ru", 4.94, 8.83, 9.79], ["Ru", 8.92, 6.65, 3.49], ["Ru", 10.47, 3.17, 6.26], ["Ru", 9.32, 1.25, 2.68], ["Ru", 9.8, 9.55, 0.73], ["Ru", 11.84, 7.15, 3.67], ["Ru", 4.64, 10.52, 1.28], ["Ru", 6.5, 3.29, 6.85], ["Ru", 0.63, 11.79, 11.21], ["Ru", 11.88, 2.49, 3.71], ["Ru", 11.57, 5.88, 6.48], ["Ru", 9.71, 12.05, 9.85], ["Ru", 2.73, 1.34, 4.61], ["Ru", 1.68, 6.19, 1.91], ["Ru", 7.69, 11.82, 12.15], ["Ru", 1.51, 6.59, 10.12], ["Ru", 3.9, 11.39, 7.21], ["Ru", 0.63, 3.78, 10.54], ["Ru", 1.53, 10.64, 1.35], ["Ru", 6.66, 11.97, 2.65], ["Ru", 9.64, 4.08, 2.75], ["Ru", 0.48, 10.06, 4.02], ["Ru", 10.77, 4.03, 8.82], ["Ru", 7.46, 10.26, 9.65], ["Ru", 11.39, 7.92, 11.23], ["Ru", 4.89, 7.37, 4.93], ["Ru", 5.74, 3.21, 1.96], ["Ru", 10.79, 8.47, 7.39], ["Ru", 2.08, 4.01, 4.01], ["Ru", 8.7, 9.6, 5.89], ["Ru", 2.22, 9.48, 10.83], ["Ru", 5.54, 6.7, 11.72], ["Ru", 6.84, 2.38, 11.38], ["Ru", 10.3, 11.18, 3.99], ["Ru", 4.12, 9.97, 4.97], ["Ru", 12.08, 0.73, 1.33], ["Ru", 8.1, 9.4, 3.08], ["Ru", 7.34, 5.98, 7.69], ["Ru", 9.64, 1.61, 12.02]]}, "notes_on_the_results": {"doubts": ["Above about 300 µΩ·cm, localisation and the functionals' too small gaps matter, so the true value may be far higher.", "Its Si atoms have on average 0.6 N within 2.2 Å. So fast a quench keeps much of the melt's chemical order, and a real film may have more such bonds, and another resistivity."]}, "run_times": ["melting and quenching, on the learned potential PET-MAD-XS, 3 runs (140 atoms): 1,627 to 1,635 s each on 4 vCPUs (AMD EPYC).", "relaxations with the learned potential PET-MAD, and not DFT, 3 runs (140 atoms): 24 to 58 s each on 4 vCPUs (AMD EPYC, Intel Xeon).", "PBEsol relaxation, in VASP, 7 runs (140 atoms): 367 to 2,354 s each on 32 vCPUs (AMD EPYC, Intel Xeon).", "r²SCAN single point with optical matrix elements, in VASP, 3 runs (140 atoms): 522 to 752 s each on 32 vCPUs (AMD EPYC, Intel Xeon).", "PBEsol single point with optical matrix elements, in VASP, 3 runs (140 atoms): 357 to 595 s each on 32 vCPUs (AMD EPYC, Intel Xeon).", "LDA single point with optical matrix elements, in VASP, 3 runs (140 atoms): 511 to 695 s each on 32 vCPUs (AMD EPYC)."]}